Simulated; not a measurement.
{"material": "amorphous SiO₂/largely crystalline HfO₂ with an oxide layer of 75% Na and 25% Ti", "family": "dipole layers between amorphous silica and largely crystalline hafnia", "design": {"dopant": "Ti", "codopant": "Na", "share": 75}, "added_cations_1e14_per_cm2": {"Na": 5.44, "Ti": 1.81}, "method": "Learned potentials made this structure. NEP89 quenched the two films, and PET-MAD relaxed them, and then, with every mass set to 25 u, melted the middle of the stack at 5000 K, held it at 3200 K for 4.5 ps, cooled it to 1400 K in 9 ps and then to 100 K, and relaxed it. r²SCAN at 500 eV (PAW, Γ point, dipole correction) then relaxed it for up to 12 steps, towards 0.12 eV/Å. Atoms tagged 0 stayed where the potentials put them, and those tagged 2 moved as one body. The undoped stacks' and crystalline oxides' values were calculated beforehand in the DFT code, with the same PAW files. A threshold shift is the vacuum step of a blank, which is the same stack with a layer of HfO₂, less this stack's.", "check_against_measurements": "This method missed its check: for six elements, differences between mean shifts were 0.32 V off, where 0.25 was allowed and predicting no change gives 0.44. That supports a large change's direction, and not its size. The other quantities are unchecked. No measured shift was compared for Na. Measured with Ti alone, in other stacks: about +0.25 V for 1 nm of its oxide (Maeng et al., Applied Physics Letters 96, 082905, 2010).", "limits": "There is no silicon channel, gate metal or fixed charge, and the layer was put at the interface by hand. The potentials have no explicit long-range electrostatics. PET-MAD's energies favour large dipoles more than r²SCAN's do, so it probably exaggerates differences between layers. The slab's free faces can set its gap. The melt's height is fixed by an assumed volume for each oxide, which the added thickness mostly repeats.", "note": "This is one small glass. Its step scatters from glass to glass by 0.6 to 1.2 V, depending on the layer, so only the mean of many is a prediction. A state's shares are as the DFT code divides it among the atoms, and another division would give other shares.", "zero_of_the_shifts": "The blank only adds HfO₂ to HfO₂, which should shift nothing, yet its vacuum step lies 0.26 ± 0.05 V from that of the stack with no layer, for an unknown cause. So the zero of these shifts is unsure by about that much, and those from the blank were mostly more negative than the measured ones.", "threshold_shift_of_all_cells_V": {"mean": -1.309, "standard_error": 0.075, "cells": 128, "mean_from_the_stack_with_no_layer": -1.045}, "r2SCAN": {"vacuum_step_hafnia_less_silica_eV": 0.675, "slab_gap_eV": 3.374, "highest_filled_state_shares": {"Si": 0.0, "O": 0.95, "Hf": 0.04, "Na": 0.0, "Ti": 0.0}, "lowest_empty_state_shares": {"Si": 0.02, "O": 0.27, "Hf": 0.06, "Na": 0.01, "Ti": 0.64}, "threshold_shift_V": -2.454, "largest_force_left_eV_per_angstrom": 0.11, "dopants": {"Na": {"effective_coordination_number": 4.11, "oxygen_bond_angstrom": 2.39, "share_of_its_oxygens_on_Si": 0.65, "share_of_its_oxygens_on_Hf": 0.55}, "Ti": {"effective_coordination_number": 4.18, "oxygen_bond_angstrom": 1.841, "share_of_its_oxygens_on_Si": 0.22, "share_of_its_oxygens_on_Hf": 0.78}}, "Si_O_Si_bridges": 44, "oxygens_on_one_Si": 8, "O_O_bonds": 0}, "structure_from_the_learned_potentials": {"cell_angstrom": [10.5, 10.5, 28.0], "elements": "Si O O Si O O O O O O O O O O Si O O O O Si O Si O Si O O O Si O O Si O Si Si O O O O O Si O O Si Si Si Si Si O O O O O O Si Si O O O Si Si Si Si O O O O O O Si Si O O O O O Hf O O Hf Hf O O O Hf Hf O Hf O Hf O O Hf O O O O O O O O O O Hf Hf O Hf O Hf Hf Hf O O Hf O O O O O O O O Hf O O O O O O Hf O O Hf O Hf Hf O Hf O Hf Hf Hf O O O O Na Na O O Na Na Ti Ti Na O Na O O O", "tags": "011000001100101101111111010100100110011011101011111001101100001100000110122221121212221222111222221221211121111121112211121121211222111122212122111111111111111", "positions_angstrom": [[5.218, 5.362, 7.789], [8.891, 5.379, 12.421], [8.129, 3.741, 9.04], [4.324, 3.213, 5.9], [1.137, 1.319, 5.716], [6.629, 0.207, 5.918], [0.399, 10.289, 7.87], [4.559, 6.758, 7.23], [2.737, 4.67, 9.474], [2.458, 1.668, 12.8], [2.836, 3.386, 5.258], [2.194, 7.564, 6.446], [0.714, 8.494, 10.031], [7.838, 1.337, 8.036], [1.612, 3.529, 9.093], [8.947, 6.1, 9.826], [4.456, 1.588, 6.029], [9.028, 9.283, 9.573], [6.823, 6.693, 11.341], [9.433, 1.241, 11.892], [5.592, 5.569, 9.321], [4.572, 9.567, 9.262], [4.266, 10.43, 10.519], [5.865, 2.828, 11.584], [0.028, 6.51, 5.298], [10.296, 10.318, 11.777], [10.154, 7.907, 7.451], [8.442, 6.473, 11.321], [5.563, 3.87, 5.024], [4.366, 4.037, 7.323], [1.603, 2.65, 11.861], [4.326, 9.26, 6.077], [7.028, 4.199, 5.726], [9.294, 4.833, 8.878], [9.128, 7.879, 11.801], [3.38, 8.829, 8.442], [7.637, 2.713, 5.934], [5.47, 8.244, 9.793], [5.413, 1.734, 12.615], [1.472, 2.885, 5.995], [4.104, 6.22, 11.23], [1.781, 2.204, 15.35], [5.478, 6.746, 10.441], [0.607, 7.782, 6.128], [7.846, 4.51, 13.343], [0.201, 0.11, 6.249], [9.921, 9.01, 10.957], [4.54, 3.587, 11.0], [0.046, 2.424, 12.241], [6.826, 3.936, 12.213], [9.97, 8.088, 14.917], [1.792, 2.91, 7.586], [9.182, 0.542, 5.937], [3.402, 4.742, 10.983], [7.903, 2.184, 9.404], [9.522, 5.233, 7.347], [6.48, 2.116, 10.218], [1.853, 2.361, 10.227], [10.381, 8.952, 8.683], [7.81, 1.194, 6.434], [5.103, 0.162, 6.47], [3.623, 8.076, 7.017], [0.179, 4.172, 9.365], [9.069, 1.611, 10.321], [5.194, 0.178, 8.078], [0.514, 9.245, 5.413], [6.644, 5.122, 7.021], [0.252, 3.848, 5.521], [9.777, 5.136, 5.76], [2.326, 1.065, 14.357], [2.219, 4.211, 12.007], [8.309, 4.967, 5.038], [5.048, 1.734, 18.031], [5.492, 8.518, 21.151], [5.494, 5.799, 20.967], [1.996, 7.054, 22.549], [1.995, 5.8, 20.967], [2.141, 3.518, 17.828], [9.266, 7.515, 18.831], [5.49, 1.798, 22.54], [7.328, 10.29, 19.094], [3.741, 0.505, 22.905], [3.665, 9.791, 19.346], [7.242, 9.636, 21.437], [0.243, 4.391, 21.454], [1.99, 3.273, 21.158], [1.881, 9.039, 18.676], [7.239, 2.945, 22.974], [8.989, 1.798, 22.543], [8.992, 3.276, 21.162], [7.118, 5.614, 14.294], [0.861, 2.227, 17.2], [9.58, 0.882, 16.324], [7.242, 8.2, 22.971], [1.986, 0.55, 20.954], [8.996, 5.804, 20.973], [8.989, 0.551, 20.954], [1.994, 8.52, 21.15], [7.245, 7.548, 19.253], [0.24, 2.945, 22.976], [5.491, 0.547, 20.953], [2.407, 5.965, 16.768], [3.742, 4.388, 21.447], [8.991, 4.114, 18.381], [0.25, 4.606, 19.339], [5.606, 6.547, 19.1], [3.744, 8.202, 22.969], [2.095, 5.401, 18.649], [3.717, 7.525, 16.596], [5.758, 0.588, 14.189], [3.668, 7.251, 18.677], [4.137, 4.668, 19.146], [5.493, 7.052, 22.55], [1.152, 0.245, 17.7], [0.016, 9.481, 19.464], [6.98, 4.533, 19.23], [7.239, 0.503, 22.91], [3.746, 5.757, 22.922], [5.039, 3.869, 15.902], [9.285, 8.954, 17.436], [3.822, 0.529, 14.668], [3.743, 9.636, 21.433], [5.684, 6.065, 17.146], [9.922, 3.589, 16.582], [7.243, 5.757, 22.927], [5.994, 9.406, 13.403], [8.993, 8.523, 21.159], [2.056, 8.652, 16.654], [5.515, 3.587, 17.9], [5.493, 3.272, 21.155], [0.25, 5.757, 22.93], [1.989, 1.798, 22.541], [9.003, 5.982, 17.676], [5.39, 10.389, 18.506], [0.243, 9.5, 15.846], [9.789, 2.14, 18.689], [0.244, 9.638, 21.435], [0.238, 0.503, 22.91], [8.995, 7.055, 22.555], [9.218, 0.255, 18.557], [7.242, 4.39, 21.452], [7.041, 1.138, 15.587], [3.74, 2.946, 22.971], [0.247, 8.201, 22.969], [8.468, 3.372, 14.265], [2.799, 4.157, 15.56], [4.142, 1.895, 9.382], [5.056, 9.062, 17.078], [4.367, 6.591, 14.882], [6.612, 10.225, 11.366], [10.159, 5.982, 15.716], [8.398, 2.303, 15.794], [5.651, 5.493, 15.41], [7.922, 8.309, 14.02], [7.462, 3.18, 17.167], [3.534, 9.635, 12.499], [8.137, 0.98, 12.733], [1.314, 10.317, 14.348], [0.871, 7.216, 18.785]]}, "structure_after_r2SCAN": {"cell_angstrom": [10.5, 10.5, 28.0], "elements": "Si O O Si O O O O O O O O O O Si O O O O Si O Si O Si O O O Si O O Si O Si Si O O O O O Si O O Si Si Si Si Si O O O O O O Si Si O O O Si Si Si Si O O O O O O Si Si O O O O O Hf O O Hf Hf O O O Hf Hf O Hf O Hf O O Hf O O O O O O O O O O Hf Hf O Hf O Hf Hf Hf O O Hf O O O O O O O O Hf O O O O O O Hf O O Hf O Hf Hf O Hf O Hf Hf Hf O O O O Na Na O O Na Na Ti Ti Na O Na O O O", "tags": "011000001100101101111111010100100110011011101011111001101100001100000110122221121212221222111222221221211121111121112211121121211222111122212122111111111111111", "positions_angstrom": [[5.218, 5.362, 7.789], [8.96, 5.364, 12.282], [8.206, 3.751, 9.043], [4.324, 3.213, 5.9], [1.137, 1.319, 5.716], [6.629, 0.207, 5.918], [0.399, 10.289, 7.87], [4.559, 6.758, 7.23], [2.831, 4.688, 9.428], [2.627, 1.871, 12.782], [2.836, 3.386, 5.258], [2.194, 7.564, 6.446], [0.734, 8.526, 10.023], [7.838, 1.337, 8.036], [1.673, 3.568, 9.084], [8.983, 6.17, 9.764], [4.456, 1.588, 6.029], [9.042, 9.301, 9.58], [6.873, 6.736, 11.294], [9.495, 1.307, 11.898], [5.625, 5.565, 9.31], [4.596, 9.553, 9.254], [4.323, 10.39, 10.536], [5.926, 2.881, 11.643], [0.028, 6.51, 5.298], [10.306, 10.353, 11.79], [10.154, 7.907, 7.451], [8.487, 6.517, 11.269], [5.563, 3.87, 5.024], [4.366, 4.037, 7.323], [1.675, 2.752, 11.851], [4.326, 9.26, 6.077], [7.028, 4.199, 5.726], [9.348, 4.863, 8.887], [9.178, 7.903, 11.801], [3.38, 8.829, 8.442], [7.637, 2.713, 5.934], [5.517, 8.235, 9.709], [5.516, 1.708, 12.605], [1.472, 2.885, 5.995], [4.155, 6.267, 11.2], [2.059, 2.604, 15.317], [5.525, 6.766, 10.407], [0.607, 7.782, 6.128], [7.941, 4.64, 13.342], [0.201, 0.11, 6.249], [9.952, 9.048, 10.962], [4.583, 3.626, 11.057], [0.13, 2.468, 12.22], [6.816, 4.01, 12.34], [10.245, 8.41, 14.965], [1.792, 2.91, 7.586], [9.182, 0.542, 5.937], [3.459, 4.791, 10.958], [7.946, 2.199, 9.407], [9.522, 5.233, 7.347], [6.54, 2.201, 10.248], [1.916, 2.41, 10.221], [10.381, 8.952, 8.683], [7.81, 1.194, 6.434], [5.103, 0.162, 6.47], [3.623, 8.076, 7.017], [0.259, 4.252, 9.363], [9.124, 1.623, 10.311], [5.194, 0.178, 8.078], [0.514, 9.245, 5.413], [6.644, 5.122, 7.021], [0.252, 3.848, 5.521], [9.777, 5.136, 5.76], [2.54, 1.386, 14.387], [2.223, 4.335, 11.94], [8.309, 4.967, 5.038], [5.288, 2.186, 18.087], [5.795, 9.056, 21.162], [5.796, 6.338, 20.977], [2.298, 7.592, 22.559], [2.297, 6.338, 20.977], [2.377, 3.979, 17.811], [9.566, 7.912, 18.898], [5.793, 2.336, 22.551], [7.601, 10.77, 19.114], [4.043, 1.044, 22.915], [3.974, 10.266, 19.342], [7.544, 10.174, 21.448], [0.545, 4.929, 21.465], [2.292, 3.812, 21.169], [2.184, 9.52, 18.693], [7.541, 3.484, 22.985], [9.292, 2.337, 22.553], [9.294, 3.815, 21.172], [7.306, 5.85, 14.222], [1.137, 2.654, 17.187], [9.803, 1.268, 16.388], [7.544, 8.738, 22.981], [2.288, 1.088, 20.964], [9.299, 6.343, 20.983], [9.291, 1.09, 20.964], [2.297, 9.059, 21.161], [7.532, 8.029, 19.245], [0.542, 3.483, 22.986], [5.793, 1.086, 20.963], [2.638, 6.416, 16.778], [4.044, 4.926, 21.458], [9.279, 4.537, 18.392], [0.524, 5.101, 19.346], [5.93, 6.995, 19.081], [4.046, 8.74, 22.98], [2.374, 5.86, 18.67], [3.979, 7.972, 16.592], [5.989, 0.744, 14.299], [3.986, 7.72, 18.639], [4.413, 5.141, 19.157], [5.795, 7.59, 22.56], [1.464, 0.694, 17.67], [0.347, 9.994, 19.482], [7.263, 5.045, 19.232], [7.541, 1.042, 22.92], [4.048, 6.295, 22.932], [5.266, 4.294, 15.977], [9.576, 9.377, 17.513], [4.018, 0.798, 14.695], [4.045, 10.175, 21.444], [6.006, 6.536, 17.106], [10.15, 3.989, 16.576], [7.546, 6.295, 22.938], [6.212, 9.528, 13.599], [9.296, 9.061, 21.17], [2.312, 9.072, 16.666], [5.775, 4.022, 17.956], [5.795, 3.811, 21.166], [0.553, 6.296, 22.941], [2.291, 2.336, 22.552], [9.309, 6.414, 17.705], [5.676, 10.832, 18.473], [0.456, 9.847, 15.906], [10.112, 2.591, 18.703], [0.546, 10.177, 21.446], [0.54, 1.042, 22.921], [9.298, 7.594, 22.566], [9.497, 0.71, 18.609], [7.544, 4.929, 21.463], [7.222, 1.473, 15.676], [4.042, 3.484, 22.981], [0.55, 8.74, 22.979], [8.628, 3.556, 14.269], [3.05, 4.576, 15.599], [4.196, 1.872, 9.514], [5.317, 9.556, 16.998], [4.572, 6.967, 14.882], [6.62, 10.312, 11.479], [10.7, 6.387, 15.893], [8.594, 2.636, 15.886], [5.872, 5.893, 15.415], [8.156, 8.379, 14.154], [7.711, 3.531, 17.273], [3.67, 9.889, 12.64], [8.197, 1.126, 12.755], [1.47, 10.691, 14.391], [1.174, 7.693, 18.805]]}, "run_times": ["melt and quench of 2 cells with the learned potential PET-MAD, 64 runs (159 atoms): 2,550 to 6,234 s each on 4 vCPUs (AMD EPYC, Intel Xeon).", "r²SCAN relaxation, 128 runs (159 atoms): 99 to 938 s each on 16 vCPUs (AMD EPYC, Intel Xeon).", "HSE06 single point, 4 runs (159 atoms): 542 to 815 s each on 16 vCPUs (AMD EPYC, Intel Xeon)."]}